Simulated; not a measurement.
{"material": "amorphous Si₅₆Ge₂₆P₁₀B₈ oxide", "family": "silicate glasses and oxynitrides", "design": {"base": "Si", "second": "B", "second_percent": 8, "third": "P", "third_percent": 10, "fourth": "Ge", "fourth_percent": 26, "nitrogen": 0}, "nominal_atomic_percent": {"B": 2.66, "Ge": 8.64, "O": 66.78, "P": 3.32, "Si": 18.6}, "method": "One cell of this glass, which learned potentials quenched from the melt and DFT then relaxed. One cell's values scatter about the glass's. Springs kept the hot anions from pairing. So fast a quench leaves more disorder than a real glass has, and the composition may really crystallise or unmix. VASP then calculated the cells in r²SCAN+rVV10 at one k-point, without spin. A cell counts as relaxed if no force is over 0.15 eV/Å. A learned potential proposes how the ions follow a strain or a field, and directions in which it slides are pinned. That can leave one cell's modulus a fifth too high. The moduli are Voigt's averages, an upper bound. Neighbours are counted within 1.32 times the cation's usual distance to its three nearest anions, and their means are over the cations. The mean bond length averages each kind of bond's median. The formation energy is from the elements' crystals and molecules, whose runs had their own cutoff and k-meshes, with no correction. The electrons' responses are plain r²SCAN's. The spectrum is of independent electrons on a finer mesh, with the empty bands raised by HSE06's shift. Tauc's line is fitted where α is 30,000 to 200,000 per cm, and no gap is given where it ends well below the cells' lowest transitions. The index is at 633 nm, from ε∞ in a finite field, with that spectrum's dispersion.", "check_against_measurements": {"summary": "Against measurements on dense films and bulk glasses of oxides and oxynitrides, this method's mean error, and its root-mean-square error in a change, were: density 1% low and 5% (45 cases); Young's modulus 18% low and 21% (29 cases); index 1% high and 3% (34 cases); dielectric constant κ 3% low and 37% (76 cases); Tauc gap 13% low and 23% (31 cases, and 1 with no value). Over amorphous materials of all sorts, they were 1% high and 2% for 50 bond lengths, and 1% high and 13% for 53 coordination numbers. No formation energy or thermal conductivity was compared.", "properties": {"density": {"bar": "met", "least_change_taken_as_resolved": "12%"}, "Young's modulus": {"bar": "missed, with an error in a change of 21% (23% among films), against a bar of 11% and 64% for predicting no change", "least_change_taken_as_resolved": "26%"}, "refractive index": {"bar": "missed, with an error in a change of 4.1% among films, against a bar of 3.5% and 19% for predicting no change", "least_change_taken_as_resolved": "7%"}, "dielectric constant κ": {"bar": "missed, with an error in a change of 37% (45% among films), against a bar of 15% and 90% for predicting no change", "least_change_taken_as_resolved": "57%"}, "Tauc gap": {"bar": "missed, with an error in a change of 23%, against a bar of 9% and 39% for predicting no change", "least_change_taken_as_resolved": "26%"}, "mean bond length": {"bar": "missed, with an error in a change of 2.7% among films, against a bar of 2% and 22% for predicting no change", "least_change_taken_as_resolved": "4%"}, "mean coordination number": {"bar": "missed, with an error in a change of 13% (15% among films), against a bar of 10% and 69% for predicting no change", "least_change_taken_as_resolved": "17%"}}}, "atoms_in_the_cell": {"B": 2, "Ge": 9, "O": 69, "P": 4, "Si": 19}, "density_g_per_cm3": 2.704, "youngs_modulus_gpa": 60.615, "mean_coordination": 4.0, "mean_bond_length_angstrom": 1.638, "formation_energy_ev_per_atom": -2.521, "static_dielectric_constant": 4.65, "refractive_index": 1.522, "tauc_gap_ev": 6.202, "bulk_modulus_gpa": 36.138, "shear_modulus_gpa": 24.833, "electronic_dielectric_constant": 2.289, "hse06_gap_between_levels_at_gamma_ev": 5.351, "failures": [], "structure_from_the_learned_potential": {"cubic_cell_side_angstrom": 11.478, "positions_angstrom": {"B": [[1.23, 5.596, 3.369], [5.947, 11.171, 1.439]], "Ge": [[0.961, 0.439, 4.67], [2.904, 8.161, 5.72], [7.6, 1.109, 11.067], [8.133, 0.382, 4.907], [0.71, 4.273, 11.233], [6.896, 4.789, 8.267], [3.54, 0.575, 2.888], [2.809, 6.303, 1.209], [8.015, 7.162, 6.254]], "O": [[4.208, 4.165, 4.255], [8.427, 8.451, 2.745], [5.263, 5.268, 8.592], [9.418, 10.632, 8.43], [1.54, 5.741, 0.139], [11.002, 6.066, 6.611], [6.107, 3.692, 11.191], [2.993, 1.275, 10.653], [0.886, 3.889, 6.952], [3.299, 8.942, 9.282], [4.241, 5.409, 1.597], [8.069, 5.018, 0.702], [1.451, 2.862, 0.509], [4.763, 2.605, 6.107], [11.202, 8.029, 8.36], [0.591, 10.549, 8.851], [3.318, 7.685, 0.238], [2.42, 2.521, 5.139], [5.886, 8.583, 3.471], [4.798, 11.09, 2.176], [6.308, 0.808, 0.728], [2.562, 11.379, 4.149], [3.005, 6.413, 9.356], [4.05, 7.178, 4.882], [7.172, 10.507, 7.415], [3.928, 4.492, 10.849], [2.118, 6.481, 2.819], [9.163, 1.602, 4.36], [3.909, 2.709, 1.109], [7.511, 9.777, 9.883], [7.459, 10.706, 3.844], [10.508, 3.839, 5.135], [0.219, 1.8, 3.878], [2.848, 11.261, 7.879], [0.55, 4.043, 9.532], [10.941, 8.073, 3.408], [9.148, 10.814, 5.969], [9.612, 6.064, 2.467], [2.369, 0.945, 1.644], [8.97, 6.925, 4.846], [10.278, 9.315, 10.428], [6.786, 10.081, 1.461], [11.204, 8.653, 5.904], [6.104, 5.972, 3.812], [6.722, 3.599, 4.657], [1.198, 1.75, 8.452], [11.441, 10.578, 4.051], [3.902, 9.233, 6.687], [1.877, 8.798, 4.464], [1.18, 8.321, 10.417], [9.811, 3.36, 2.657], [7.94, 5.929, 7.433], [6.917, 0.823, 9.46], [8.731, 8.578, 7.133], [6.981, 3.325, 7.33], [1.172, 5.453, 4.736], [9.025, 0.064, 11.058], [6.425, 7.673, 5.845], [5.092, 10.52, 8.783], [0.416, 4.841, 2.585], [4.47, 1.777, 3.79], [6.909, 1.178, 5.82], [7.878, 4.544, 9.692], [5.878, 3.81, 2.139], [10.592, 4.475, 0.393], [8.339, 2.662, 11.241], [0.709, 0.234, 6.396], [2.979, 3.882, 8.487], [1.837, 7.376, 6.864]], "P": [[7.608, 4.074, 11.173], [8.642, 10.095, 7.212], [2.716, 1.938, 0.444], [3.833, 2.767, 4.85]], "Si": [[2.699, 7.77, 10.202], [9.064, 10.276, 10.068], [10.336, 2.664, 4.015], [10.372, 4.723, 1.981], [0.167, 4.77, 5.835], [1.445, 3.354, 8.36], [5.746, 4.409, 3.6], [9.476, 7.377, 3.356], [0.212, 7.495, 6.93], [4.832, 4.069, 0.784], [3.733, 9.956, 8.136], [1.31, 0.236, 7.912], [0.14, 9.106, 9.487], [6.402, 2.711, 5.966], [0.272, 9.044, 4.426], [7.147, 9.412, 2.893], [6.607, 10.8, 8.952], [5.592, 7.347, 4.475], [3.813, 4.993, 9.34]]}}, "structure_relaxed_by_dft": {"cubic_cell_side_angstrom": 11.438, "positions_angstrom": {"B": [[1.027, 5.569, 3.256], [5.935, 11.2, 1.432]], "Ge": [[0.933, 0.46, 4.642], [2.891, 8.053, 5.647], [7.548, 1.05, 10.932], [8.112, 0.399, 4.899], [0.717, 4.288, 11.199], [6.924, 4.875, 8.364], [3.54, 0.618, 2.92], [2.791, 6.297, 1.234], [8.032, 7.14, 6.206]], "O": [[4.261, 4.134, 4.37], [8.413, 8.595, 2.929], [5.277, 5.308, 8.644], [9.397, 10.604, 8.357], [1.571, 5.75, 0.102], [10.898, 6.027, 6.578], [6.165, 3.803, 11.257], [2.932, 1.341, 10.64], [0.843, 3.873, 6.907], [3.232, 8.894, 9.221], [4.242, 5.413, 1.603], [8.256, 4.696, 0.932], [1.46, 2.924, 0.609], [4.851, 2.564, 6.197], [11.233, 7.978, 8.318], [0.592, 10.512, 8.828], [3.331, 7.679, 0.267], [2.49, 2.49, 5.277], [5.805, 8.535, 3.386], [4.791, 11.111, 2.17], [6.261, 0.852, 0.654], [2.553, 11.37, 4.17], [3.005, 6.378, 9.359], [4.063, 7.074, 4.845], [7.175, 10.404, 7.303], [3.934, 4.392, 10.825], [2.039, 6.407, 2.807], [9.148, 1.483, 4.132], [3.918, 2.678, 1.168], [7.485, 9.695, 9.779], [7.181, 10.718, 3.992], [10.338, 3.759, 5.144], [0.24, 1.868, 3.863], [2.829, 11.179, 7.778], [0.628, 4.022, 9.496], [10.928, 8.027, 3.378], [9.164, 10.74, 5.879], [9.409, 6.196, 2.323], [2.346, 0.956, 1.675], [8.985, 6.827, 4.812], [10.231, 9.24, 10.358], [6.819, 10.145, 1.502], [11.218, 8.619, 5.863], [6.154, 5.942, 3.809], [6.776, 3.621, 4.764], [1.237, 1.741, 8.391], [11.412, 10.546, 3.994], [3.879, 9.123, 6.623], [1.909, 8.759, 4.393], [1.17, 8.29, 10.434], [9.697, 3.379, 2.6], [7.923, 5.989, 7.472], [6.872, 0.77, 9.329], [8.789, 8.532, 7.076], [7.027, 3.382, 7.481], [1.006, 5.34, 4.624], [8.98, 0.033, 10.975], [6.459, 7.703, 5.769], [5.073, 10.401, 8.68], [0.145, 4.988, 2.423], [4.508, 1.754, 3.881], [7.123, 1.273, 6.005], [7.897, 4.799, 9.849], [5.861, 3.771, 2.217], [10.512, 4.472, 0.233], [8.303, 2.614, 10.962], [0.649, 0.226, 6.363], [3.012, 3.883, 8.404], [1.835, 7.223, 6.765]], "P": [[7.674, 4.026, 11.191], [8.661, 10.042, 7.129], [2.686, 1.964, 0.496], [3.894, 2.733, 4.962]], "Si": [[2.685, 7.736, 10.199], [9.034, 10.204, 9.981], [10.254, 2.664, 3.928], [10.008, 4.767, 1.775], [0.064, 4.71, 5.791], [1.474, 3.344, 8.289], [5.779, 4.376, 3.68], [9.433, 7.404, 3.342], [0.219, 7.427, 6.876], [4.821, 4.052, 0.849], [3.699, 9.866, 8.053], [1.3, 0.224, 7.862], [0.161, 9.058, 9.458], [6.487, 2.751, 6.101], [0.303, 9.015, 4.373], [7.062, 9.457, 2.955], [6.581, 10.697, 8.827], [5.591, 7.316, 4.431], [3.808, 4.96, 9.336]]}}, "run_times": ["melt and quench on the learned potential PET-MAD-S 1.6 (with VASP's single points, to correct its pressure), 6 runs (99 to 103 atoms): 7,403 to 12,701 s each on 4 vCPUs (AMD EPYC).", "r²SCAN+rVV10 relaxation in VASP, 6 runs (99 to 103 atoms): 540 to 3,228 s each on 16 vCPUs (AMD EPYC, Intel Xeon).", "r²SCAN response to a field in VASP, 4 runs (99 to 103 atoms): 1,166 to 1,750 s each on 16 vCPUs (AMD EPYC, Intel Xeon).", "r²SCAN+rVV10 force constants in VASP, 4 runs (99 to 103 atoms): 924 to 1,581 s each on 16 vCPUs (AMD EPYC, Intel Xeon).", "r²SCAN+rVV10 elastic constants in VASP, 6 runs (99 to 103 atoms): 1,704 to 3,082 s each on 16 vCPUs (AMD EPYC, Intel Xeon).", "HSE06 levels in VASP, 4 runs (99 to 103 atoms): 189 to 218 s each on 16 vCPUs (AMD EPYC, Intel Xeon).", "r²SCAN optical spectrum in VASP, 4 runs (99 to 103 atoms): 627 to 1,058 s each on 16 vCPUs (AMD EPYC).", "r²SCAN response to a field in VASP (again, by damped steps, as the Born charges had missed their sum rule), 2 runs (99 to 103 atoms): 2,619 to 3,050 s each on 16 vCPUs (AMD EPYC)."]}